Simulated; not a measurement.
{"formula": "SrMg2Sb2", "space_group": "P-3m1", "property": "relaxed structure and formation energy", "method": {"name": "r²SCAN+rVV10", "program": "dft", "known_error": "On compounds with a large volume per atom in our tests, it missed measured formation enthalpies by 0.06 eV per atom and volumes by 1.7% on average."}, "notes": ["A learned potential took the relaxation's first steps, and DFT finished it. No distortion of lower symmetry was looked for, except any that an order of spins or orbitals brings, so the crystal may be unstable against one.", "The values with spin–orbit coupling rest on a further run, with no atom moved. All the others leave it out.", "The hull is built from a list of measured and predicted phases of these elements, in the same method. Most of those were relaxed by a learned potential and then loosely by DFT, which in a few left the potential's cell as it was.", "Our list of phases has no other structure of this formula, so none was compared.", "The gap in r²SCAN+rVV10 is typically 20 to 30% too narrow, by our tests.", "With spin–orbit coupling a gap in r²SCAN+rVV10 is usually too narrow, so it needn't be nearer the real one than the gap without."], "structure": {"cell": {"a": 4.709, "c": 7.818}, "sites": [["Sr", "1a", 0, 0, 0], ["Mg", "2d", "1/3", "2/3", 0.3723], ["Sb", "2d", "1/3", "2/3", 0.7429]], "relaxed_in": "r²SCAN+rVV10", "before_relaxation": {"source": "a measured one from the Crystallography Open Database", "space_group": "P-3m1", "cell": {"a": 4.7, "c": 7.83}, "sites": [["Sr", "1a", 0, 0, 0], ["Mg", "2d", "1/3", "2/3", 0.3714], ["Sb", "2d", "1/3", "2/3", 0.7429]]}}, "values": {"formation_energy_eV_per_atom": -0.931, "energy_above_hull_meV_per_atom": 0, "cohesive_energy_eV_per_atom": 3.16, "band_gap_eV": 1.3, "gap_is_direct": false, "least_direct_gap_eV": 2.11, "density_g_per_cm3": 4.2, "volume_Å3_per_atom": 30.03, "magnetic_order": "none", "formation_energy_with_spin_orbit_eV_per_atom": -0.931, "band_gap_with_spin_orbit_eV": 1.1, "least_direct_gap_with_spin_orbit_eV": 1.91, "dimensions_of_bonding": 3, "is_polar": false, "nearest_neighbours_Å": {"Mg–Sb": 2.86, "Sr–Sb": 3.38}, "neighbours": {"Sr": "6 Sb at 3.38 Å and 6 Mg at 3.98 Å", "Mg": "4 Sb (3 at 2.86 and 1 at 2.90 Å), 3 Mg at 3.37 Å and 3 Sr at 3.98 Å", "Sb": "4 Mg (3 at 2.86 and 1 at 2.90 Å) and 3 Sr at 3.38 Å"}, "lowest_mixture_of_other_formulas": [{"formula": "Sr2Mg2Sb3", "space_group": "C2/m", "share_of_atoms": 0.7, "formation_energy_eV_per_atom": -0.982, "structure_is_from": "Alexandria"}, {"formula": "Mg3Sb2", "space_group": "Ia-3", "share_of_atoms": 0.25, "formation_energy_eV_per_atom": -0.492, "structure_is_from": "the Materials Project"}, {"formula": "Mg", "share_of_atoms": 0.05}], "energy_above_that_mixture_meV_per_atom": -121}, "measured": ["Measured at an unlisted temperature: a = 4.700 Å and c = 7.830 Å (Zeitschrift für Naturforschung B 32, 612, 1977; COD 7221201). The relaxed volume is 0.2% larger. In the measured cell, the relaxed fractional coordinates put every atom within 0.01 Å of its measured place.", "Measured: density 4.2 g/cm³ (Al2CaSi2 type, X-ray density).", "Measured: volume 29.96 Å³/atom (diffraction)."], "notes_on_the_results": {"notes": ["The formation energy is relative to fcc Sr (ferromagnetic in r²SCAN+rVV10, unlike the real metal; the moments lower it by about 8 meV per atom), hcp Mg and rhombohedral Sb.", "The Mg₃Sb₂ in the mixture lies 7 meV per atom below its usual form, which is in space group P-3m1 (COD 1539534).", "The relaxed crystal is itself among the listed phases, one from the Materials Project, and the Materials Project or the COD lists a sample in its space group.", "No moments survive from a start with parallel spins.", "The band gap is indirect, from Γ to M. The least direct gap lies at Γ."]}, "run_times": {"relaxation_and_ground_state": ["r²SCAN+rVV10 single point, 3 runs (5 atoms): from 5 s (75 k-points) to 16 s (75 k-points, spin-polarised) on 4 vCPUs (AMD EPYC), summing to 29 s.", "r²SCAN+rVV10 relaxation (5 atoms, 75 k-points, 5 steps): 18 s on 4 vCPUs (AMD EPYC).", "r²SCAN+rVV10 single point with band energies, 2 runs (5 atoms, 75 k-points): 6 s (bands at 22 k-points) and 10 s (bands at 68 k-points) on 4 vCPUs (AMD EPYC).", "r²SCAN+rVV10+SOC single point with band energies (5 atoms, 75 k-points, bands at 10 k-points): 24 s on 4 vCPUs (AMD EPYC).", "r²SCAN+rVV10+SOC single point with band energies (5 atoms, 75 k-points, with a search for the band edges): 44 s on 16 vCPUs (Intel Xeon).", "Together these used 18 vCPU-minutes."]}}